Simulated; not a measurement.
{"formula": "Hf", "space_group": "Cmcm", "property": "orbital make-up of the electronic states", "method": {"name": "r²SCAN, with Löwdin's projections of the states", "program": "our DFT code", "known_error": "In our tests on 61 crystals, our DFT code and VASP agreed within 0.05 eV on a centre and 1 point on a share nine times in ten, but another choice of orbitals often changes a share by 10 to 60% of itself, and typically moves a centre by 0.1 eV, or by 0.3 for an early metal's d and 0.7 for a metal's p."}, "notes": ["Our DFT code projects the states on free atoms' orbitals, made orthogonal by Löwdin's method, and our own script averages over energy, so counts and shares are approximate.", "A shell's centre is the mean energy of the middle 80% of its filled states, over all its element's atoms, and its marks are the means around their 10% and 90% points. Its count includes its share of the bonds, so a formally empty shell has one too.", "Energies are from the Fermi level, and states are counted down to −17 eV. A shell may have gaps between its marks, so its centre is a mean and needn't be a level. Weight in a distant band can pull a mark far out, and the centre too.", "Densities of states are of both spins, and are converged to about 5%, except beside narrow peaks and in dips. Those at the Fermi level are averaged over about 0.1 eV, so beside a steep edge they take in its tail.", "The rest of the states lies in shells that aren't named, such as most elements' outer s, or in no orbital, as between the atoms. Most metals' empty p shells aren't projected on, so their neighbours' counts and shares take in part of that weight.", "These states are calculated without spin–orbit coupling, which would split Hf 5d."], "structure": {"cell": {"a": 3.101, "b": 11.645, "c": 4.916}, "sites": [["Hf", "4c", 0, 0.0649, 0.25], ["Hf", "4c", 0, 0.3207, 0.25]], "relaxed_in": "r²SCAN", "starting_structure": "a calculated one from the Alexandria database"}, "values": {"filled_shells": {"Hf 5d": {"electrons_per_atom": 3.1, "centre_eV": -1.63, "lower_mark_eV": -3.4, "upper_mark_eV": -0.4}}, "states_at_the_fermi_level_per_eV_per_atom": 0.94, "mean_states_per_eV_per_atom_in_ranges_from_the_fermi_level": {"−1.5 to 0 eV": 1.16, "−0.3 to 0 eV": 0.91, "0 to 0.3 eV": 0.94, "0 to 1.5 eV": 1.12}, "shares_at_the_fermi_level_percent": {"Hf 5d": 86, "the rest": 14}, "states_at_the_fermi_level_per_eV_per_atom_of_its_element": {"Hf 5d": 0.81}}, "ground_state": {"method": "r²SCAN", "program": "our DFT code", "energy_above_hull_meV_per_atom": 47, "magnetic_order": "none"}, "notes_on_the_results": {"notes": ["Within 1.5 eV of the Fermi level the density of states, per eV and atom and averaged over about 0.1 eV, is highest (1.76) at +1.15 eV. Within 1.5 eV of the Fermi level it is lowest (0.74) at +0.65 eV.", "The remaining notes are on the crystal's structure and ground state.", "Another structure of this formula, a measured one (COD 1539076) in space group P6_3/mmc, lies 47 meV per atom below the crystal."]}, "run_times": {"this_property": ["Our DFT code, r²SCAN single point with density of states (4 atoms, 1,008 k-points, 6,776-point k-mesh for the density of states): 28 s on 16 vCPUs (AMD EPYC)."]}}